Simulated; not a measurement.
{"series": "Al in place of the oxide's cation, in a stack of amorphous SiO₂ between Ru(0001) electrodes with 1.1 more O per nm², by its depth", "what_changes": "its depth", "about": "These values are gathered from the members' own records, and the series may have further members that aren't given here. A pair of members is compared in the methods that have both. The methods disagree on it if two put it in opposite orders, each by more than any stated margin, and it's otherwise too close to tell if one is within that margin. Signs are counted likewise. A percentage is null where the mean size is within the margin. Agreement between methods doesn't show that they're right.", "quantities": [{"quantity": "the formation energy at the electrode's Fermi level, with atoms from their elements, in eV", "methods_and_checks": ["Plane-wave PAW DFT, with waves that fade out about a cutoff of 510 eV and end at 561, a shifted 2×2×1 k-mesh and 0.2 eV of Gaussian smearing, extrapolated to none. The meta-GGA r²SCAN relaxed all the atoms, and so did the screened hybrid HSE06 for a defect that was put over 3.5 Å into the oxide. The other values, with the meta-GGA LAK's and the GGA PBEsol's, are single points on r²SCAN's structures. Each functional's last run had a search for lower electronic states, and a free spin unless a note says otherwise. A hybrid gives the oxide the widest gap of these, and is the least suited to the metal. Against 10 measured barriers for electrons, in stacks with stoichiometric interfaces, HSE06 was 1.34 eV off on average (42% of their size), mostly too low. That failed our check, as it did no better between like cases than predicting no change. Against 8 measured barriers for electrons, in stacks with oxidised interfaces, HSE06 was 0.80 eV off on average (25% of their size), mostly too low. That failed our check, as it did no better between like cases than predicting no change. A defect's shift of the barrier had the measured sign in 9 of 9 cases in HSE06, as a median over sites, though 7 of those medians were under 0.1 eV. No formation energy or size of a shift was checked. The members also differ in their sites' own bonding. The cell is neutral, so any charge on the defect comes from the electrodes, whose Fermi level sets it. Every value is for this cell's 10.5 × 10¹³ defects per cm², with no correction to a lone defect. Inside the oxide that density favours smaller charges, lowers a positive defect's levels and raises a negative one's. No value has vibrations or temperature."], "members": [{"member": "2.6 Å from the electrode's outer plane at interface 1, where Si127 had four O", "note": "The barrier's shift is this form's, and not the defect's in general. In r²SCAN another form, in which no atom has left its site, is 0.21 eV higher, and at this cell's density shifts it by +0.80 eV instead of +0.50. With a free spin HSE06 makes a false magnet of this electrode (0.32 μB on its average atom), so its values here have no spin.", "HSE06": -0.43, "LAK": -0.57, "r²SCAN": -0.49, "PBEsol": -0.35}, {"member": "5.0 Å from the electrode's outer plane at interface 1, in the amorphous SiO₂, where Si157 had four O", "note": "In r²SCAN O142 and O76 have moved in a chain, so in effect one O has left its site, 6.2 Å from the electrode's outer plane at interface 1, in the amorphous SiO₂, for a place 4.7 Å away and 2.3 Å from the electrode's outer plane at interface 1. So the values are of the defect together with that rearrangement. In HSE06 and r²SCAN the bonding also changed over 5 Å from the defect (Ru73–O165, Ru74–O181 and Ru74–O165), which is particular to this model, and the bands' shifts include that dipole. Atoms there moved by up to 1.0 Å, so in another cell the energy could differ by half an eV or more. With a free spin HSE06 makes a false magnet of this electrode (0.32 μB on its average atom), so its values here have no spin.", "HSE06": -0.26, "LAK": -0.9, "r²SCAN": -0.45}, {"member": "8.4 Å from the electrode's outer plane at interface 1, in the amorphous SiO₂, where Si102 had four O", "note": "Its charge state is −1 in HSE06, LAK and r²SCAN. By a continuum model that is good to about a factor of two, with a charge of −1 its periodic copies raise the formation energy by roughly 0.4 eV, against a lone defect's between the same electrodes. With a free spin HSE06 makes a false magnet of this electrode (0.32 μB on its average atom), which its values here include. In HSE06 the spins of far atoms differ from the clean stack's, which adds noise to that energy.", "HSE06": 0.89, "LAK": 0.52, "r²SCAN": 0.7}, {"member": "10.3 Å from the electrode's outer plane at interface 1, in the amorphous SiO₂, where Si145 had four O", "note": "Its charge state is −1 in HSE06, LAK and r²SCAN. By a continuum model that is good to about a factor of two, with a charge of −1 its periodic copies raise the formation energy by roughly 0.5 eV, against a lone defect's between the same electrodes. With a free spin HSE06 makes a false magnet of this electrode (0.32 μB on its average atom), which its values here include. In HSE06 the spins of far atoms differ from the clean stack's, which adds noise to that energy.", "HSE06": 1.33, "LAK": 0.91, "r²SCAN": 1.12}], "agreement": {"margin": 0.05, "all methods": {"on_each_member's_sign": {"agree": 4, "disagree": 0}, "on_each_pair's_order": {"agree": 5, "disagree": 1}}, "LAK against HSE06": {"on_each_member's_sign": {"agree": 4, "disagree": 0}, "on_each_pair's_order": {"agree": 5, "disagree": 1}, "mean_difference": -0.393, "mean_absolute_difference_as_percent_of_the_mean_size": 54.0, "mean_absolute_difference_in_changes_between_members_as_percent_of_their_mean_size": 24.1}, "r²SCAN against HSE06": {"on_each_member's_sign": {"agree": 4, "disagree": 0}, "on_each_pair's_order": {"agree": 5, "disagree": 0, "too_close_to_tell": 1}, "mean_difference": -0.163, "mean_absolute_difference_as_percent_of_the_mean_size": 22.3, "mean_absolute_difference_in_changes_between_members_as_percent_of_their_mean_size": 7.0}}}]}